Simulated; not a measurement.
{"formula": "TmNi3Ga2", "space_group": "P6/mmm", "property": "plasma frequency and Fermi velocity", "method": {"name": "r²SCAN", "program": "Our DFT code and BoltzTraP2 26.3.1", "known_error": "In our tests on 28 metals, its plasma frequencies missed the measured ones by 13% in the median and were mostly too high, most of all in the magnets Fe and FeSn, at 1.7 and 2.6 times the measured."}, "notes": ["BoltzTraP2 interpolated the bands from 486 irreducible k-points. The sums over the Fermi surface are at 300 K, without spin–orbit coupling. The plasma frequency is Drude's, unscreened. All electrons are taken to have one mean free path λ, which isn't calculated. Correlations that make electrons heavier are left out.", "The remaining notes are on the crystal's structure and ground state.", "A real form can lie above another if it is made at high pressure or temperature. DFT can also misrank two forms, as r²SCAN puts rutile above anatase, and hcp Co above bcc.", "Tm is calculated as trivalent, with its 4f electrons held in the core, so their moment and levels are left out. Its PAW file is pslibrary's, regenerated with an added f projector that was set by agreement with VASP."], "values": {"plasma_frequency_eV": 4.19, "rms_fermi_velocity_1e5_m_per_s": 4.73, "resistivity_times_mean_free_path_1e-16_ohm_m2": 14.6, "lowest_plasma_frequency_eV": 2.2, "highest_plasma_frequency_eV": 6.56, "resistivity_times_mean_free_path_along_best_axis_1e-16_ohm_m2": 6.4, "resistivity_times_mean_free_path_along_worst_axis_1e-16_ohm_m2": 41.1}, "structure": {"cell": {"a": 8.779, "c": 3.876}, "sites": [["Tm", "1a", 0, 0, 0], ["Tm", "2d", "1/3", "2/3", 0.5], ["Ni", "3f", 0.5, 0, 0], ["Ni", "6l", 0.1791, 0.3582, 0], ["Ga", "6k", 0.3167, 0, 0.5]], "relaxed_in": "r²SCAN", "starting_structure": "a calculated one from the Materials Project"}, "ground_state": {"method": "r²SCAN", "program": "our DFT code", "energy_above_hull_meV_per_atom": 10, "magnetic_order_without_4f_moments": "none"}, "notes_on_the_results": {"notes": ["The plasma frequency is 2.20 eV in the ab plane and 6.56 along c, with a root mean square of 4.19. On their own k-mesh, these sums have 0.43 states per eV and atom at the Fermi level.", "The resistivity times λ is 41.1 × 10⁻¹⁶ Ω m² in the ab plane and 6.40 along c, with a harmonic mean of 14.6.", "The remaining notes are on the crystal's structure and ground state.", "The crystal lies 10 meV per atom above another structure of this formula, one built by analogy with a form of ErNi₃Ga₂, in space group P-62m."]}, "run_times": {"this_property": ["Our DFT code, r²SCAN single point with band energies, 7 runs (18 atoms, 250 k-points): from 14 s (bands at 42 k-points) to 51 s (bands at 320 k-points) on 16 vCPUs (AMD EPYC), summing to 4.2 min.", "BoltzTraP2, band interpolation and Boltzmann transport, 4 runs (18 atoms, 11 bands): from 4 s (42 irreducible k-points) to 6 s (208 irreducible k-points) on 4 vCPUs, summing to 19 s.", "Together these used 69 vCPU-minutes."]}}